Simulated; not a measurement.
{"formula": "Sr3CaZn4", "space_group": "P4/mmm", "property": "plasma frequency and Fermi velocity", "method": {"name": "r²SCAN", "program": "The DFT code and BoltzTraP2 26.3.1", "known_error": "In our tests on 28 metals, its plasma frequencies missed the measured ones by 13% in the median and were mostly too high, most of all in the magnets Fe and FeSn, at 1.7 and 2.6 times the measured."}, "notes": ["BoltzTraP2 interpolated the bands from 598 irreducible k-points. The sums over the Fermi surface are at 300 K, without spin–orbit coupling. The plasma frequency is Drude's, unscreened. All electrons are taken to have one mean free path λ, which isn't calculated. Correlations that make electrons heavier are left out."], "values": {"plasma_frequency_eV": 4.75, "rms_fermi_velocity_1e5_m_per_s": 5.93, "resistivity_times_mean_free_path_1e-16_ohm_m2": 14.7, "lowest_plasma_frequency_eV": 4.36, "highest_plasma_frequency_eV": 4.93, "resistivity_times_mean_free_path_along_best_axis_1e-16_ohm_m2": 13.4, "resistivity_times_mean_free_path_along_worst_axis_1e-16_ohm_m2": 18.1}, "structure": {"cell": {"a": 3.845, "c": 15.183}, "sites": [["Sr", "1a", 0, 0, 0], ["Sr", "2g", 0, 0, 0.2573], ["Ca", "1b", 0, 0, 0.5], ["Zn", "2h", 0.5, 0.5, 0.1283], ["Zn", "2h", 0.5, 0.5, 0.393]], "relaxed_in": "r²SCAN", "starting_structure": "a calculated one from the Alexandria database"}, "ground_state": {"method": "r²SCAN", "program": "dft", "energy_above_hull_meV_per_atom": 45, "magnetic_order": "none"}, "notes_on_the_results": {"notes": ["The plasma frequency is 4.93 eV in the ab plane and 4.36 along c, with a root mean square of 4.75. On their own k-mesh, these sums have 0.69 states per eV and atom at the Fermi level.", "The resistivity times λ is 13.4 × 10⁻¹⁶ Ω m² in the ab plane and 18.1 along c, with a harmonic mean of 14.7."]}, "run_times": {"this_property": ["r²SCAN single point with band energies, 2 runs (8 atoms, 196 k-points): 14 s (bands at 45 k-points) and 15 s (bands at 98 k-points) on 4 vCPUs (AMD EPYC).", "r²SCAN single point with band energies, 5 runs (8 atoms, 196 k-points): from 11 s (bands at 255 k-points) to 16 s (bands at 320 k-points) on 16 vCPUs (AMD EPYC), summing to 67 s.", "BoltzTraP2, band interpolation and Boltzmann transport, 4 runs (8 atoms, 9 bands): from 17 s (45 irreducible k-points) to 26 s (598 irreducible k-points) on 4 vCPUs (AMD EPYC), summing to 81 s.", "Together these used 25 vCPU-minutes."]}}